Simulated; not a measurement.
{"formula": "AgMnTeO6", "space_group": "P-31c", "property": "lattice thermal conductivity", "of": {"temperature_K": 300}, "method": {"name": "harmonic phonons by finite displacements in r²SCAN", "program": "Our DFT code for the forces and phonopy 4.13 for the interpolation, with our own scripts for the force constants and sums", "known_error": "In our tests of r²SCAN, 11 of 136 crystals with a measured structure had an imaginary mode, and in 7 crystals whose lowest mode was at 20i to 73i cm⁻¹, VASP's lay within 9 cm⁻¹ of it."}, "notes": ["The electrons are smeared by 0.15 eV, which weakens any anomaly that comes from the Fermi surface.", "The k-points can move a metal's low modes far: in our tests a denser mesh raised one by half in one metal, and made a large imaginary one real in another.", "The values leave out spin–orbit coupling.", "The remaining notes are on the crystal's structure and ground state.", "Without a U, r²SCAN can turn an insulating oxide or halide with moments into a metal.", "r²SCAN can give a metal moments that are too large, or that the real one lacks, and can choose the wrong order."], "caution": "Some of these results are doubtful; see the notes after them.", "values": {"conductivity_W_per_m_K": null}, "structure": {"cell": {"a": 5.056, "c": 9.537}, "sites": [["Ag", "2b", 0, 0, 0], ["Mn", "2c", "1/3", "2/3", 0.25], ["Te", "2d", "2/3", "1/3", 0.25], ["O", "12i", 0.0061, 0.3739, 0.14]], "relaxed_in": "r²SCAN", "starting_structure": "a calculated one from the Alexandria database"}, "ground_state": {"method": "r²SCAN", "program": "our DFT code", "energy_above_hull_meV_per_atom": 6, "magnetic_order": "ferrimagnetic"}, "notes_on_the_results": {"notes": ["No conductivity was calculated, since the Boltzmann equation needs every phonon to be real.", "The imaginary modes weren't calculated again with more k-points, although too few can make one where the bands are steep.", "There are imaginary modes at 3 of the 4 wavevectors that were calculated. The lowest calculated mode is 82i cm⁻¹ at Γ. It has 40% of its kinetic energy on O, 40% on Te and 20% on Mn, and moves the atoms mostly perpendicular to c. So in r²SCAN the crystal would distort at 0 K, but that functional can invent such a mode in a magnetic metal. In our test it gave a stable ferromagnet (hcp Co) a mode of about 250i cm⁻¹ in two codes, where PBEsol has a real one at 266 cm⁻¹."]}, "run_times": {"this_property": ["Our DFT code, r²SCAN single point, 48 runs (spin-polarised): from 15 s (18 atoms, 256 k-points) to 2.0 min (36 atoms, 128 k-points) on 16 vCPUs, summing to 65 min.", "phonopy, phonon spectrum and thermal properties from given force constants (18 atoms): 2 s on 4 vCPUs (AMD EPYC).", "phonopy, phonon density of states from given force constants (18 atoms): 2 s on 4 vCPUs (AMD EPYC).", "Together these used 17 vCPU-hours."]}}